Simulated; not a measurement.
{"formula": "Ca3BiO6", "space_group": "R-3", "property": "surface energy and work function", "of": {"face": "(1 1 -2 3)", "terminations": ["Bi, with O at 0.17 Å beneath it as cut", "O, with O at 0.25 Å, O at 0.38 Å, O at 0.67 Å and Ca2O2 at 0.86 Å beneath it as cut"]}, "method": {"name": "r²SCAN on a slab", "program": "dft", "known_error": "In our r²SCAN tests on four faces of Fe and Ni, work functions were 0.25 to 1.0 eV too low, and Fe's mean surface energy matched measurement; other magnets' are untested."}, "notes": ["The slab was started in the crystal's magnetic order, and no other was tried at the face.", "The surface stress is rough: in our test on one face of a metal, it went from 0.8 to 1.9 N/m with the mesh and the thickness.", "The cut breaks 11.8 Ca–O (2.30 to 2.46 Å) and 4.9 Bi–O (2.10 to 2.11 Å) bonds per nm², for the two new faces together.", "The slab's two sides differ, so its energy and stress are their means, and any pair of numbers is in the order of the terminations.", "The slab is bare and stoichiometric. A learned potential (PET-OMat) chose its cut and starting positions, from which r²SCAN relaxed it, with its middle held. A reconstruction may have been missed, and no other thickness was tried.", "The values leave out spin–orbit coupling.", "The remaining notes are on the crystal's structure and ground state.", "r²SCAN can give a metal moments that are too large, or that the real one lacks, and can choose the wrong order."], "caution": "Some of these results are doubtful; see the notes after them.", "values": {"mean_surface_energy_J_per_m2": 0.58, "work_function_eV": [5.1, 4.72], "mean_tensile_surface_stress_averaged_over_directions_N_per_m": 0.7, "outer_atoms_move_out_from_slab_middle_A": [{"Bi": -0.08}, {"O": -1.41}]}, "structure": {"cell": {"a": 9.63, "c": 11.329}, "sites": [["Ca", "18f", 0.0385, 0.2675, 0.2084], ["Bi", "3a", 0, 0, 0], ["Bi", "3b", 0, 0, 0.5], ["O", "18f", 0.0268, 0.1816, 0.8844], ["O", "18f", 0.0286, 0.2007, 0.4046]], "relaxed_in": "r²SCAN", "starting_structure": "a calculated one from the Alexandria database", "slab": {"atoms": 80, "thickness_A": 11.9, "surface_cell": {"a": 6.72, "b": 15.19, "gamma": 89.3}}}, "ground_state": {"method": "r²SCAN", "program": "dft", "energy_above_hull_meV_per_atom": 86, "magnetic_order": "ferromagnetic"}, "notes_on_the_results": {"notes": ["Relaxing forms new O–O bonds of 1.35 Å.", "It moves O atoms by up to 2.1 Å, so the values are of a face that has rearranged, and may no longer end as it was cut.", "The remaining notes are on the crystal's structure and ground state.", "The crystal's carriers and moments are those of holes in its anions' p bands. A functional without exact exchange spreads such holes too far, and so can a hybrid on the same symmetric structure. A real crystal would probably trap them, on single anions or in bonds between two, and not be a magnetic metal."]}, "run_times": {"this_property": ["The learned potential PET-OMat, first guess at the structure, which DFT may not use (20 atoms): 9 s on 4 vCPUs (AMD EPYC).", "The learned potential PET-OMat, screening and relaxations of candidate slabs, 4 runs: from 1.9 min (at most 96 atoms, 1 face) to 6.3 min (at most 96 atoms, 12 faces) on 16 vCPUs (AMD EPYC), summing to 16 min.", "r²SCAN relaxation in a fixed cell, 4 runs (spin-polarised, cell with vacuum): from 5.4 min (80 atoms, 18 k-points, 8 steps) to 10 min (60 atoms, 24 k-points, 12 steps) on 16 vCPUs (AMD EPYC), summing to 30 min.", "r²SCAN single point, 7 runs (spin-polarised): from 89 s (20 atoms, 756 k-points) to 12 min (80 atoms, 36 k-points, cell with vacuum) on 16 vCPUs (AMD EPYC), summing to 45 min.", "Together these used 24 vCPU-hours.", "These runs were for 4 cuts of its faces together."]}}